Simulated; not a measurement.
{"film": "ScSi", "face": "ScSi(010)", "precursor": "ScCl3", "co_reactants": ["SiH2I2"], "about": "A calculated cycle of thermal atomic layer deposition (ALD), in growth on one face of the film itself, so it says nothing of nucleation on another material. Its values are calculated, and use a measurement only where they say so. The precursor and the process may never have been tried, and volatility wasn't calculated. * marks an adsorbed species, (g) a gas and (s) a solid. Formulas show which atoms are joined, and no multiple bonds.", "caveat": "In rev-vdW-DF2's tests of this slab with Cl, CO and an adatom, a finer k-mesh than the energies' moved an energy of adsorption by up to 0.01 eV (0.6%), a wider cell (where the site was the same) by 0.007 eV (0.3%), and more held layers by 0.02 eV (1.1%), where the percentages are of those energies' mean size. Its low work function can bring the program's warning of density in the vacuum, but 7.5 Å more vacuum moved the energies of HN(CH₃)₂, CH₃ and Br by at most 0.001 eV (0.1% of their binding).", "series": ["Thermal ALD on ScSi(010) with SiH2I2, in which the metal's precursor changes", "Thermal ALD on ScSi(010) from ScCl3, in which the co-reactant changes", "Thermal ALD from ScCl3 and SiH2I2, in which the film or its face changes"], "conditions": "ScCl3 at 10 Pa for 2 s, then SiH2I2 at 100 Pa for 10 s, each followed by 5 s in vacuum. Single ScCl3 units are in equilibrium with larger molecules, which are taken to land as such units with no barrier.", "method": {"slab": "The slab was cut from the crystal at rev-vdW-DF2's lattice (a = 3.975, b = 9.870, c = 3.658 Å), and is 7.6 Å thick, with its lowest 50% of atoms held and Sc and Si outermost. In rev-vdW-DF2 it had the lowest surface energy of 26 endings of 9 low-index faces that aren't polar, each in its smallest cell, at chemical potentials midway between those of the film's equilibria with its two neighbouring solids.", "dft": "Plane-wave PAW DFT in our DFT code. Each adsorbed fragment and each step was calculated alone on a slab about 11 to 14 Å wide. Learned potentials proposed poses and paths, and rev-vdW-DF2 gave the structures and the adsorbates' harmonic vibrations. r²SCAN+rVV10, optB88-vdW and RPBE are single points on those. optB88-vdW is close kin to rev-vdW-DF2, so their agreement shows little. RPBE has no dispersion, and can leave a molecule unbound on those structures, which acts as a false barrier to its landing, so its kinetics means little for bulky precursors.", "network": "The steps were listed by rule: the loss of each ligand, the scissions of small fragments, chosen transfers of H and of ligands, and the ways to volatile products. A step outside that list may be faster. A metal complex or silane that any of our cycles doses is taken only in the pose in which it lands, even where a step makes it on the face. Some have a form that is lower by 0.2 to about 2 eV, so such a step can be far too slow.", "rates": "Harmonic transition-state theory, on the adsorbates' own modes less a saddle's lowest, with those under 50 cm⁻¹ raised to that, and ideal gases with their full entropy. There's no tunnelling, and equivalent paths count once. Diffusion and a molecule's landing in its adsorbed state are assumed to have no barrier. An atom joins or leaves a solid, with no barrier, as a bare adatom. On a flat face a lone one usually lies well above the solid, so the last ligand may leave more easily at a real step or island. A metal atom can also do so with one of the face's O, as at a kink, and in a further run with one halogen. Either can give etching, which may or may not be real. Where DFT's layers of a compound film's own elements, or of Al or Zn, gather into islands, atoms also pass straight between those and the solids, which can speed etching as well as growth, though a step's values are a lone adatom's. Other atoms first have to leave theirs.", "simulation": "Our own mean-field rate equations, with 15 sites a nm² and nothing fitted to measurements, ran from the clean face for up to 100 cycles. Residues can go on building up for thousands, so even a growth that isn't marked as still changing may later fall, or stop. By-products never return, one with a metal, Si or B but no C or H leaves no faster than its vapour pressure in that functional allows (where it isn't also a reactant, and the calculated solids and 100 Pa of O2 can make it up; RPBE's is often many powers of ten above the others', and can give false etching), and the face keeps its structure. In a cycle, residues stay on top and block the face, and a solid that their chemical potentials favour is only noted. The precursor was also run by itself, on the steps that all its cycles on this face share, and once more with its metal's carbides, nitrides, oxides and phosphides free to grow and one atomic layer of the film within reach. Any carbon of its own can also become graphite, with no barrier, in a third such run, and in no other. In those three its own O, and its N except on a nitride, are crowded as its other fragments are. No other solid has a surface of its own, so the model can miss the growth of an oxide that ends a real window. The cycles ended sooner only where they repeated exactly, or were very slow to integrate. Any others are marked as still changing if their deposit varied by over 5% plus 0.005 atoms a nm² in the last 30, unless they swing. A swing's mean can depend on the time steps. The metal and each calculated compound of the film's two elements can grow, with no barrier to nucleation or to mixing, though a bare metal atom reaches a compound only through its pure solid, and one atomic layer of the earlier film can react in each cycle, or in the whole of a reactant's run by itself. Many windows rest on that depth. Si or B that nothing takes up stays adsorbed, so its dose limits itself by assumption. Bare foreign adatoms that are under 1e-20 a site name no solid, unless the face also holds islands of them, or bare carbon chains.", "crowding": "A fragment's binding weakens as in DFT's layers of it, or of one with the same two or more atoms other than H, and steeply beyond the densest, which a small cell can make too sharp for a large ligand. Any other, and NH3, is raised by the layer's spreading pressure times its van der Waals footprint, and if it's volatile by at most its binding. Any attraction in DFT's layers is left out, unless single atoms gather into islands. A gas with a calculated vapour pressure counts as volatile above 1e-4 Pa, a sharp switch that can itself start or stop the growth. Only this cycle's own layers lend their curves, so another cycle on this face may crowd the same fragment differently. A molecule that may lie on top of the layer takes almost no room, so one that evaporates slowly can pile up past a layer. A metal complex's saddle is raised as its reactants are, and any other by the mean of its two sides. There are no hydrogen bonds between unlike species, so NH3 and H2O are hindered too much. In 5678 of our rev-vdW-DF2 calculations of a fragment or a saddle in a layer of another, made after this rule was chosen, the mean rise was 0.52 eV, and 0.80 eV by this rule, whose mean error was 0.50 eV (77% of the rises' mean size). 40% of those layers were of O, CO, Cl or F, and 75% on pure metals. A full layer can jam, since a step's products need their whole size in it, which can give a false lack of growth. Growth can be very sensitive to those sizes: making one residue 7% smaller cut one cycle's a hundredfold, and giving fragments that differ only in H their own sizes, in place of one, moved some onsets by over 200 K, in several functionals alike. The model also assumes that H crowds only H, that bare metal atoms crowd only each other, that a co-reactant's own O, N, halogen, Si, B, Al or Zn species crowd only each other (but for O beside a halide or oxide precursor), and that all the rest crowd each other. In DFT's layers those groups do crowd each other. The assumption stands in for a real layer's defects and for reactions on top of it, so the groups' amounts can add up to more than a real face holds. One further run has a single group."}, "checks_against_measurements": ["This model missed our pass mark against published processes (70% of each outcome right, and temperatures within 50 K, better than guessing their median and 75% in order). So did an earlier version, whose cases guided its changes. It ran at its own doses, on flat faces, and is fitted to no case, but wasn't built blind to any. Growth counted, self-limited or not, at any temperature that the paper tried, unless one foreign solid stayed favoured. The figures are rev-vdW-DF2's. Its new cases are too few for a pass. Of 6 processes that grew the metal, it grew it in 3, but all of those are just old cases with one more dose. In 6 that grew an oxide or a nitride, it grew no metal, but nothing else either. For 7 precursors, its temperatures of decomposition were a mean 219 K from the published ones (42% of the absolute temperature; +162 K with its sign), or 120 K (23%; +40 K) if their carbon can become graphite, against 85 K for guessing their median. Many of the published ones are only upper bounds, and one is disputed. On the old cases, which are no test of the changes, it grew the metal in 19 of the 24 that did (RPBE in 4, and rev-vdW-DF2 in 2 if every adsorbate crowds every other), and wrongly in 3 of the 11 that didn't. It was off by 78 K (16%; +58 K) in 18 lowest reported temperatures of growth, against 47 K for guessing, and by 267 K (50%; +255 K) in 8 of decomposition, or 126 K (24%; +37 K) with graphite, against 86 K. Temperatures outside 50 to 650 °C count as those ends, and without graphite 9 of the 15 precursors didn't decompose below 650 °C. Most of the processes that grew the metal burn the ligands of Ru, Rh or Ir, and none confirms the model's growth from a chloride, or of a silicide or an aluminide.", "The model also missed our pass mark on published processes for Co, Cu, Ni, Pt, W and four nitrides, with no silicide or aluminide among them. They were listed beforehand, but the model was then changed after runs on closely related cycles, and a few weren't calculated. In rev-vdW-DF2 it grew the metal in 13 of 15 that did (7 if every adsorbate crowds every other, and 4 in RPBE), though two of those were only a Cu precursor's own decomposition. The count stayed at 13 until more of nitrogen's steps were added, which made it 14, but that came after these results had been seen, so the gain is no test. It grew the metal in just 2 of 12 more that had been set aside as poorer tests. It grew a conducting nitride in 2 of 10 that did, and only from 450 °C. Of 28 that gave an oxide, another nitride or nothing, it wrongly grew the conductor in 11 (4 with that crowding), and nothing in 14. With O₂ or O₃ as the only co-reactant, all 12 processes of Co, Cu, Ni and W really gave oxides, but it gave the metal in 7. It was off by a mean 122 K (23% of the absolute temperature; +89 K with its sign) in 11 lowest reported temperatures of growth, most of all on the nitrides, against 79 K for guessing their median. In 11 temperatures of decomposition, many only bounds and none on Cu or Ni, it was off by 264 K (51%; +264 K), or 135 K (26%; +84 K) with graphite, against 66 K. Those figures count as 650 °C the 2 that didn't grow below that, and the 7 that didn't decompose (1 with graphite).", "Against the tabulated enthalpies of 26 whole reactions of 12 precursors (halides, carbonyls and RuO₄), for each molecule of precursor, the mean absolute error was 1.57 eV (47% of the mean size) in rev-vdW-DF2, 1.59 (47%) in r²SCAN+rVV10, 1.94 (57%) in optB88-vdW and 1.76 (52%) in RPBE. Every one was too far uphill in every method, so the methods' spread doesn't show this error. VASP repeated three of them in all but RPBE, and was a further 0.05 to 0.36 eV uphill (2% to 13% of the error). In rev-vdW-DF2, 93 differences between them of over 0.3 eV (5.1 on average) were 15% off, and 95% had the right sign. So rev-vdW-DF2 missed our pass mark (0.5 eV and 15%). For 3 that burn two precursors' ligands, the mean absolute error was 5.53 eV (8.9% of the mean size) in rev-vdW-DF2, 4.46 (7.1%) in r²SCAN+rVV10, 5.67 (9.1%) in optB88-vdW and 4.88 (7.8%) in RPBE. So rev-vdW-DF2 missed our pass mark (the same).", "Against 15 barriers of small molecules on Ru, Rh, Ir and NiAl, derived from measurements (three are those of functionals that match molecular beams, one of them RPBE), the mean absolute error was 0.41 eV (46% of the mean size) in rev-vdW-DF2, 0.50 (55%) in r²SCAN+rVV10, 0.35 (39%) in optB88-vdW and 0.16 (18%) in RPBE. On average rev-vdW-DF2 put the 7 from the gas 0.56 eV (77%) too low, the 5 splittings on the surface 0.29 eV (31%) too low and the 3 recombinations 0.28 eV (22%) too high. In rev-vdW-DF2, 29 differences between them of over 0.2 eV (0.87 on average) were 58% off, and 86% had the right sign. So rev-vdW-DF2 missed our pass mark (0.2 eV and 25%, with differences under 50% off and 85% right in sign). RPBE met it. Trends between faces are barely tested. No measured case had a halogen, a precursor or a large ligand, or was on Mo or a silicide.", "Against 9 binding energies of H, O and small molecules on Ru, Rh and Ir, derived from measurements, the mean absolute error was 0.33 eV (29% of the mean size) in rev-vdW-DF2, 0.49 (43%) in r²SCAN+rVV10, 0.33 (29%) in optB88-vdW and 0.29 (25%) in RPBE. In rev-vdW-DF2, all of them were too strong. RPBE's error is mostly that of NH₃ and two alkanes, which it binds too weakly or not at all. In rev-vdW-DF2, 7 differences between them of over 0.2 eV (0.61 on average) were 25% off, and 100% had the right sign. So rev-vdW-DF2 missed our pass mark (0.2 eV and 25%, with differences under 50% off and 85% right in sign). Trends between faces are barely tested. No measured case had a halogen, a precursor or a large ligand, or was on Mo or a compound."], "this_network": {"fragments": 46, "steps": {"with a saddle": 29, "with no saddle on their lowest proposed path": 8, "with an estimated top": 11, "dropped, since a fragment of theirs falls apart by itself": 14, "left out for want of a value": 4}, "layers": 7, "left_out": ["ScCl2* + H* → ScCl* + HCl*", "ScCl3* + SiI3* → ScCl2* + SiClI3*", "SiCl* + H* → HCl* + Si*", "SiHCl* → SiCl* + H*"]}, "how_steps_are_given": "Each functional's list is the reaction energy and the barrier (electronic, in eV), and log10 of the rate constant per second at 200, 300 and 400 °C. All are for the bare face, and count from reactants that lie apart, so crowding changes them. A rate is the constant times each reactant's coverage, and a landing's is for one site at its dose's pressure. The bonds and the prefactor are rev-vdW-DF2's, and the prefactor goes with the electronic barrier at 300 °C. The lists of fastest steps rank only scissions, chosen transfers and desorption, and not additions or most other reverse steps, which may be faster.", "cycle": {"simulation": "rev-vdW-DF2's at 550 °C", "outcome": "self-limited growth", "its last cycle's balance for each Sc atom, to two figures, without traces but with side reactions, which an endless supply of gas can make huge": "0.71 [ScCl3]2(g) + 9400 SiH2I2(g) → ScSi(s) + 0.43 ScCl3(g) + 1.6 SiHI3(g) + 1.5 SiCl2(g) + 9400 SiI2(g) + 9400 H2(g) + 0.18 I2(g) + 0.062 HCl(g) + 3 I(g)", "doubt": "On a real face they may stay, or react in another way.", "route": "One closed route along that cycle's net flows, for one unit of ScSi. Others run beside it, so its net reaction needn't be the balance.", "net": {"reaction": "1/2 [ScCl3]2(g) + 5/2 SiH2I2(g) → ScSi(s) + 3/2 SiCl2(g) + 5/2 H2(g) + 5 I(g)", "electronic energy, and free energy at 200, 300 and 400 °C with each gas at 1 bar, in eV": {"rev-vdW-DF2": [12.05, 8.9, 8.27, 7.64], "r²SCAN+rVV10": [12.73, 9.58, 8.95, 8.32], "optB88-vdW": [12.15, 9.0, 8.37, 7.74], "RPBE": [11.68, 8.52, 7.89, 7.26]}, "agreement": "The functionals agree on the sign at 300 °C, where they differ by up to 1.06 eV, or 13% of its mean size.", "by_other_methods": {"about": "Enthalpy at 298 K, partly from measurement. The gases and the solid's free atoms are in each method, in Gaussians, with rev-vdW-DF2's vibrations. The atoms condense by their elements' measured enthalpies of sublimation (CRC Handbook, 2000), and a compound forms from its elements in rev-vdW-DF2. It has no spin–orbit coupling, whose lowering of a heavy atom would put deposition further downhill. No rate or simulation uses it. Against the tabulated enthalpies of 12 reductions of gaseous halides and oxides by H₂, the mean absolute error was 0.46 eV (20% of the mean size) in ωB97M-V, 0.55 (23%) in ωB97M(2) and 0.35 (15%) in CCSD(T). So ωB97M-V missed our pass mark (0.5 eV and 15%). On the 26 reactions by which the slabs' methods were checked, the mean absolute error was 0.72 eV (21% of the mean size) in ωB97M-V, 0.85 (25%) in ωB97M(2) and 0.32 (9.4%) in CCSD(T). On the 3 that burn ligands, the mean absolute error was 1.68 eV (2.7% of the mean size) in ωB97M-V, 1.68 (2.7%) in ωB97M(2) and 0.32 (2.1%) in CCSD(T) (on the 1 that gave a value). No scored case had Rh or Ir.", "enthalpy_at_25_°C_eV": {"CCSD(T)": 12.15, "ωB97M-V": 11.39, "ωB97M(2)": 12.09}}}, "doses": [{"dose": "ScCl3", "sum": "1/2 [ScCl3]2(g) + 3 Cl* + 3/2 Si* → ScCl3* + 3/2 SiCl2(g)", "steps": [{"step": "[ScCl3]2(g) → 2 ScCl3*", "times": "1/2", "rev-vdW-DF2": [-5.98, 0.0, 3.7, 3.6, 3.6], "r²SCAN+rVV10": [-6.32, 0.0, 3.7, 3.6, 3.6], "optB88-vdW": [-6.2, 0.0, 3.7, 3.6, 3.6], "RPBE": [-4.17, 0.0, 3.7, 3.5, 2.4]}, {"step": "Cl* + Si* → SiCl*", "times": "3/2", "rev-vdW-DF2": [1.16, 1.19, -0.1, 2.1, 3.6], "r²SCAN+rVV10": [1.39, 1.39, -2.0, 0.5, 2.3], "optB88-vdW": [1.19, 1.19, -0.2, 2.0, 3.6], "RPBE": [1.32, 1.32, -1.2, 1.2, 2.9], "bonds_at_the_saddle": "Si–Cl 3.17 Å", "log10_prefactor": 12.5}, {"step": "SiCl* + Cl* → SiCl2*", "times": "3/2", "rev-vdW-DF2": [1.14, 1.16, 0.0, 2.2, 3.7], "r²SCAN+rVV10": [1.32, 1.34, -1.8, 0.7, 2.4], "optB88-vdW": [1.2, 1.21, -0.4, 1.8, 3.4], "RPBE": [1.27, 1.27, -1.0, 1.3, 3.0], "bonds_at_the_saddle": "Si–Cl 2.60 Å", "log10_prefactor": 12.4}, {"step": "SiCl2* → SiCl2(g)", "times": "3/2", "rev-vdW-DF2": [3.24, 3.24, -17.0, -11.2, -7.1], "r²SCAN+rVV10": [3.43, 3.43, -19.1, -12.9, -8.6], "optB88-vdW": [3.29, 3.29, -17.5, -11.6, -7.5], "RPBE": [2.38, 2.38, -7.9, -3.7, -0.7], "log10_prefactor": 17.3}]}, {"dose": "SiH2I2", "sum": "ScCl3* + 5/2 SiH2I2(g) → ScSi(s) + 5/2 H2(g) + 5 I(g) + 3 Cl* + 3/2 Si*", "steps": [{"step": "ScCl3* → ScCl2* + Cl*", "rev-vdW-DF2": [0.64, 0.79, 4.4, 5.9, 6.9], "r²SCAN+rVV10": [0.55, 0.75, 4.8, 6.2, 7.2], "optB88-vdW": [0.62, 0.76, 4.8, 6.2, 7.2], "RPBE": [0.51, 0.73, 5.1, 6.4, 7.4], "bonds_at_the_saddle": "Sc–Cl 3.71 Å", "log10_prefactor": 12.8}, {"step": "SiH2I2(g) → SiH2I2*", "times": "5/2", "rev-vdW-DF2": [-3.23, 0.0, 4.7, 4.6, 4.6], "r²SCAN+rVV10": [-3.31, 0.0, 4.7, 4.6, 4.6], "optB88-vdW": [-3.42, 0.0, 4.7, 4.6, 4.6], "RPBE": [-2.25, 0.0, 4.7, 4.6, 4.6]}, {"step": "ScCl2* → ScCl* + Cl*", "note": "Its lowest proposed path had no saddle. Any further barrier is the height of a pose on that path over the lowest one.", "rev-vdW-DF2": [0.8, 0.93, 3.4, 5.2, 6.4], "r²SCAN+rVV10": [0.85, 0.99, 2.7, 4.6, 6.0], "optB88-vdW": [0.8, 0.93, 3.4, 5.2, 6.4], "RPBE": [0.77, 0.93, 3.3, 5.1, 6.4], "log10_prefactor": 13.3}, {"step": "SiH2I2* → SiH2* + 2 I*, with no saddle by assumption", "times": "5/2", "note": "Many starts of SiH2I2* fell apart as they relaxed on the learned potential PET-MAD, so the simulation lets it split and rejoin with no saddle, beside any path that has one. DFT didn't test that.", "reaction_energy_eV": {"rev-vdW-DF2": -1.64, "r²SCAN+rVV10": -1.86, "optB88-vdW": -1.56, "RPBE": -1.69}}, {"step": "ScCl* → Sc* + Cl*", "rev-vdW-DF2": [0.58, 0.74, 4.8, 6.1, 7.1], "r²SCAN+rVV10": [0.74, 0.84, 3.7, 5.3, 6.4], "optB88-vdW": [0.58, 0.74, 4.8, 6.2, 7.2], "RPBE": [0.58, 0.75, 4.7, 6.1, 7.1], "bonds_at_the_saddle": "Sc–Cl 3.53 Å", "log10_prefactor": 12.7}, {"step": "SiH2* → SiH* + H*", "times": "5/2", "rev-vdW-DF2": [-0.46, 0.2, 11.2, 11.6, 11.8], "r²SCAN+rVV10": [-0.52, 0.22, 11.0, 11.4, 11.7], "optB88-vdW": [-0.5, 0.22, 11.1, 11.5, 11.7], "RPBE": [-0.5, 0.22, 11.0, 11.4, 11.7], "bonds_at_the_saddle": "Si–H 2.05 Å", "log10_prefactor": 13.3}, {"step": "SiH* → Si* + H*", "times": "5/2", "rev-vdW-DF2": [-0.17, 0.4, 9.0, 9.7, 10.2], "r²SCAN+rVV10": [-0.24, 0.42, 8.8, 9.5, 10.1], "optB88-vdW": [-0.21, 0.41, 8.9, 9.6, 10.1], "RPBE": [-0.25, 0.41, 8.9, 9.6, 10.2], "bonds_at_the_saddle": "Si–H 2.40 Å", "log10_prefactor": 13.2}, {"step": "2 H* → H2*", "times": "5/2", "rev-vdW-DF2": [0.55, 1.13, 2.1, 4.2, 5.7], "r²SCAN+rVV10": [0.62, 1.21, 1.3, 3.5, 5.1], "optB88-vdW": [0.6, 1.19, 1.5, 3.7, 5.2], "RPBE": [0.55, 1.19, 1.5, 3.7, 5.2], "bonds_at_the_saddle": "H–H 1.36 Å", "log10_prefactor": 14.1}, {"step": "H2* → H2(g)", "times": "5/2", "rev-vdW-DF2": [0.22, 0.22, 11.9, 12.1, 12.3], "r²SCAN+rVV10": [0.24, 0.24, 11.7, 11.9, 12.1], "optB88-vdW": [0.22, 0.22, 11.8, 12.1, 12.2], "RPBE": [0.05, 0.05, 13.0, 13.1, 13.1], "log10_prefactor": 14.0}, {"step": "I* → I(g)", "times": "5", "rev-vdW-DF2": [3.85, 3.85, -26.8, -19.7, -14.7], "r²SCAN+rVV10": [3.99, 3.99, -28.3, -21.0, -15.8], "optB88-vdW": [3.9, 3.9, -27.3, -20.2, -15.1], "RPBE": [3.44, 3.44, -22.4, -16.1, -11.7], "log10_prefactor": 14.2}, {"step": "Sc* → Sc(s)", "reaction_energy_eV": {"rev-vdW-DF2": -1.38, "r²SCAN+rVV10": -1.45, "optB88-vdW": -1.35, "RPBE": -1.39}}, {"step": "Sc(s) + Si* → ScSi(s)", "reaction_energy_eV": {"rev-vdW-DF2": -1.31, "r²SCAN+rVV10": -1.31, "optB88-vdW": -1.24, "RPBE": -1.1}}]}]}, "competing_reactions": {"fastest_steps_of_each_reactant_and_ligand": {"ScCl3*": [{"step": "ScCl3* → ScCl2* + Cl*", "values": "as above"}, {"step": "ScCl3* + Si* → ScCl2* + SiCl*", "rev-vdW-DF2": [1.8, 2.54, -14.0, -9.3, -6.0], "r²SCAN+rVV10": [1.94, 2.84, -17.2, -12.0, -8.2], "optB88-vdW": [1.81, 2.59, -14.5, -9.7, -6.3], "RPBE": [1.83, 2.69, -15.6, -10.6, -7.1], "bonds_at_the_saddle": "Sc–Cl 4.10 Å, Cl–Si 2.54 Å", "log10_prefactor": 13.1}, {"step": "ScCl3* + H* → ScCl2* + Cl* + H*", "note": "Its top isn't a converged saddle, but is held where a learned potential's was. No minimum was found for HCl*, whose pieces stand for it.", "rev-vdW-DF2": [0.64, 3.13, -19.1, -13.1, -8.9], "r²SCAN+rVV10": [0.55, 3.18, -19.6, -13.5, -9.3], "optB88-vdW": [0.62, 3.21, -20.0, -13.9, -9.6], "RPBE": [0.51, 2.96, -17.3, -11.7, -7.7], "log10_prefactor": 14.4}, {"step": "ScCl3* → ScCl3(g)", "rev-vdW-DF2": [3.99, 3.99, -24.1, -16.9, -11.8], "r²SCAN+rVV10": [4.23, 4.23, -26.6, -18.9, -13.6], "optB88-vdW": [4.13, 4.13, -25.5, -18.1, -12.8], "RPBE": [2.87, 2.87, -12.1, -7.0, -3.4], "log10_prefactor": 18.2}], "SiH2I2*": [{"step": "SiH2I2* → SiH2I* + I*", "note": "Its lowest proposed path had no saddle. Any further barrier is the height of a pose on that path over the lowest one.", "rev-vdW-DF2": [-0.91, 0.0, 13.0, 13.1, 13.1], "r²SCAN+rVV10": [-1.01, 0.0, 13.0, 13.1, 13.1], "optB88-vdW": [-0.82, 0.0, 13.0, 13.1, 13.1], "RPBE": [-0.85, 0.0, 13.0, 13.1, 13.1], "log10_prefactor": 13.1}, {"step": "SiH2I2* → SiH2* + 2 I*, with no saddle by assumption", "values": "as above"}, {"step": "SiH2I2* → SiHI2* + H*", "rev-vdW-DF2": [0.28, 0.31, 10.4, 11.0, 11.3], "r²SCAN+rVV10": [0.33, 0.39, 9.7, 10.3, 10.7], "optB88-vdW": [0.34, 0.39, 9.7, 10.3, 10.7], "RPBE": [0.37, 0.48, 8.7, 9.5, 10.1], "bonds_at_the_saddle": "Si–H 2.31 Å", "log10_prefactor": 13.7}, {"step": "SiH2I2* → SiH2I2(g)", "rev-vdW-DF2": [3.23, 3.23, -17.4, -11.5, -7.4], "r²SCAN+rVV10": [3.31, 3.31, -18.2, -12.2, -8.0], "optB88-vdW": [3.42, 3.42, -19.5, -13.2, -8.9], "RPBE": [2.25, 2.25, -7.0, -2.9, -0.1], "log10_prefactor": 16.9}]}, "the_precursor_alone": {"about": "One dose and purge of the precursor on the clean face at 400 °C, in rev-vdW-DF2's simulation.", "gases_given_off_less_taken_up_per_nm2": {"[ScCl3]2(g)": -1.4, "ScCl3(g)": -0.012}, "left_on_each_nm2": {"ScCl3*": 2.7}, "one_of_its_routes": "[ScCl3]2(g) → 2 ScCl3*", "steps": [{"step": "[ScCl3]2(g) → 2 ScCl3*", "values": "as above"}]}, "by_thermodynamics": {"about": "Each reactant's most favourable overall reaction by itself or with the film, whatever its rate, among the calculated solids and this network's gases, by rev-vdW-DF2's free energy at 300 °C.", "ScCl3": {"reaction": "[ScCl3]2(g) → 2 ScCl3(s)", "electronic energy, and free energy at 200, 300 and 400 °C with each gas at 1 bar, in eV": {"rev-vdW-DF2": [-2.75, -1.5, -1.25, -1.01], "r²SCAN+rVV10": [-3.13, -1.87, -1.63, -1.38], "optB88-vdW": [-3.13, -1.88, -1.63, -1.39], "RPBE": [-0.75, 0.51, 0.75, 1.0]}, "agreement": "The functionals disagree on the sign at 300 °C, where they differ by up to 2.38 eV, or 181% of its mean size."}, "SiH2I2": {"reaction": "2/3 ScSi(s) + SiH2I2(g) → 2/3 ScI3(s) + 5/3 Si(s) + H2(g)", "electronic energy, and free energy at 200, 300 and 400 °C with each gas at 1 bar, in eV": {"rev-vdW-DF2": [-1.97, -1.68, -1.62, -1.57], "r²SCAN+rVV10": [-2.12, -1.83, -1.77, -1.72], "optB88-vdW": [-2.22, -1.92, -1.86, -1.81], "RPBE": [-0.98, -0.69, -0.63, -0.58]}, "agreement": "The functionals agree on the sign at 300 °C, where they differ by up to 1.23 eV, or 84% of its mean size."}}, "decomposition_in_the_gas": {"method": "Single points in Gaussian bases in our DFT code, on PBE0-D3(BJ) structures, for the single steps that a search with the learned potential OrbMol-v2 found likeliest. Saddles have transition-state theory's rates, and bonds that break without one a ceiling, from rejoining at every collision. The rates are for 10 Pa of the vapour in 100 Pa of N2, and are forward ones alone, so less is lost where the products rejoin. Surfaces, chains and routes of several steps aren't counted, and can be far faster. Against 5 measured rates of silanes' and aluminium alkyls' eliminations at high pressure, the rates were off by a mean factor of 18.1 in ωB97M-V, 19.8 in PBE0-D3(BJ) and 86.0 in r²SCAN-D4. As free-energy barriers, in ωB97M-V, 8 differences between them of over 0.2 eV (0.68 on average) were 29% off, and 100% had the right sign. So ωB97M-V missed our pass mark (tenfold, with differences under 50% off and 85% right in sign). No transition metal's rate was checked, nor the slowing at low pressure. These rates aren't in the simulation.", "ScCl3": {"fastest_at_400_°C": "ScCl3 → ScCl2 + Cl", "doubts": ["Some of these results are doubtful; see the notes after them."], "log10 of the calculated channels' forward rate per second at 200, 300 and 400 °C": {"ωB97M-V": [-44.1, -33.1, -25.4], "PBE0-D3(BJ)": [-44.3, -33.2, -25.5], "r²SCAN-D4": [-45.4, -34.1, -26.3], "ωB97M(2)": [-45.1, -33.9, -26.1], "CCSD(T)": [-46.0, -34.6, -26.7]}, "notes_on_the_results": {"doubts": ["These are the rates of the route through single ScCl3 alone, and neither the vapour's rate nor a ceiling on it: at 300 °C it's mostly oligomers, which may decompose far faster by themselves.", "The splitting of Sc2Cl6 isn't counted as decomposition. In ωB97M-V, under 0.1% of the formula units in 10 Pa are single ScCl3 at 100 °C, and 5.1% at 400 °C. The total lacks their reactions with each other, and the oligomers' own channels."]}}, "SiH2I2": {"fastest_at_400_°C": "SiH2I2 → SiHI + HI", "log10 of the calculated channels' forward rate per second at 200, 300 and 400 °C": {"ωB97M-V": [-13.2, -8.7, -5.7], "PBE0-D3(BJ)": [-14.2, -9.5, -6.2], "r²SCAN-D4": [-14.1, -9.3, -6.1], "ωB97M(2)": [-13.8, -9.3, -6.1], "CCSD(T)": [-13.5, -9.0, -5.8]}}}}, "simulated_growth": {"about": "Simulated every 25 °C. Growth is the metal's atoms a nm² in the last cycle, and counts from 0.15. It's unlimited, as in chemical vapour deposition, if it's over 30 or if a dose of the precursor by itself still deposits over a quarter as much after 200 to 1,900 s of it, on the shared steps, which lack any traps or routes that this cycle's add. That deposit may then still be changing, by tenfold or more. What one reactant deposits otherwise is named at about that share, and etching is a net loss of the metal. Such rates assume an endless supply of gas. Self-limited growth needn't be saturated, since the cycle may clear the residues that stop a reactant by itself. A window is where growth is self-limited, the metal's share of the deposit is within 9 at.% of the film's, the precursor doesn't go on depositing with its residues, and no foreign solid is named. One is named only if it's favoured at the end of every dose (in unlimited growth, of the precursor's), among the elements and the incomplete set of compounds, nearly all binary, that were calculated. The face also has to hold over one atom a nm² of each of its foreign elements, even if only in whole ligands, so a solid may be favoured within a window too. Of several, the one that gains most for each of its atoms is named, though another may be more stable. All four functionals put every checked deposition from a halide, a carbonyl or RuO4 too far uphill, by about half of its enthalpy's mean size, so a lack of growth, or etching, may be false even where they agree.", "doubt": "In rev-vdW-DF2 ScCl3's dose is over 10,000 times its vapour pressure at 50 to 350 °C, so it would probably just condense there. The model doesn't let it, so any growth there may be false.", "rev-vdW-DF2": {"outcomes": {"50 to 525 °C": "no growth of ScSi", "550 to 650 °C": "self-limited growth"}, "°C": [100, 150, 200, 250, 300, 350, 400], "Sc in a cycle": [0, 0, 0, 0, 0, 0, 0], "Si in a cycle": [0, 0, 0, 0, 0, 0, 0], "Sc from the precursor alone": [0, 0, 0, 0, 0, 0, 0], "at_400_°C_where_the_cycles_give_no_growth": {"left_on_each_nm2": {"Si*": 17, "ScCl3*": 2.7}, "most_limiting_step": "ScCl* → Sc* + Cl*, in the dose and purge of SiH2I2. Its barrier on the bare face is 0.74 eV. Made ten times faster both ways, it raises the growth a few cycles later from 4.8e-05 to 0.00032, the most of 20 tried that pile up no residue. Over the last 20 of 200 more cycles the mean growth is 6.7e-05 with that haste, and 2.5e-05 without. It makes a bare adatom, which real growth may not need."}}, "r²SCAN+rVV10": {"outcomes": {"50 to 650 °C": "no growth of ScSi"}, "°C": [100, 150, 200, 250, 300, 350, 400], "Sc in a cycle": [0, 0, 0, 0, 0, 0, 0], "Si in a cycle": [0, 0, 0, 0, 0, 0, 0], "Sc from the precursor alone": [0, 0, 0, 0, 0, 0, 0], "at_400_°C_where_the_cycles_give_no_growth": {"left_on_each_nm2": {"Si*": 16, "ScCl3*": 2.7}, "most_limiting_step": "ScCl* → Sc* + Cl*, in the dose and purge of SiH2I2. Its barrier on the bare face is 0.84 eV. Made ten times faster both ways, it raises the growth a few cycles later from 9.9e-06 to 8.6e-05, the most of 18 tried that pile up no residue. Over the last 20 of 200 more cycles the mean growth is 1.4e-05 with that haste, and 5e-06 without. It makes a bare adatom, which real growth may not need."}}, "optB88-vdW": {"outcomes": {"50 to 550 °C": "no growth of ScSi"}, "°C": [100, 150, 200, 250, 300, 350, 400], "Sc in a cycle": [0, 0, 0, 0, 0, 0, 0], "Si in a cycle": [0, 0, 0, 0, 0, 0, 0], "Sc from the precursor alone": [0, 0, 0, 0, 0, 0, 0], "at_400_°C_where_the_cycles_give_no_growth": {"left_on_each_nm2": {"Si*": 16, "ScCl3*": 2.7}, "most_limiting_step": "ScCl* → Sc* + Cl*, in the dose and purge of SiH2I2. Its barrier on the bare face is 0.74 eV. Made ten times faster both ways, it raises the growth a few cycles later from 4e-05 to 0.0003, the most of 22 tried that pile up no residue. Over the last 20 of 200 more cycles the mean growth is 5.8e-05 with that haste, and 2.1e-05 without. It makes a bare adatom, which real growth may not need."}}, "RPBE": {"outcomes": {"50 to 650 °C": "no growth of ScSi"}, "°C": [100, 150, 200, 250, 300, 350, 400], "Sc in a cycle": [0, 0, 0, 0, 0, 0, 0.011], "Si in a cycle": [0, 0, 0, 0, 0, 0, 0.011], "Sc from the precursor alone": [0, 0, 0, 0, 0, 0.012, 0.021], "at_400_°C_where_the_cycles_give_no_growth": {"left_on_each_nm2": {"Si*": 14, "Cl*": 2.4, "ScCl3*": 0.23}, "most_limiting_step": "ScCl* → Sc* + Cl*, in the dose and purge of SiH2I2. Its barrier on the bare face is 0.75 eV. Made ten times faster both ways, it raises the growth a few cycles later from 0.011 to 0.026, the most of 16 tried that pile up no residue. Over the last 20 of 200 more cycles the mean growth is 0.024 with that haste, and 0.011 without. It makes a bare adatom, which real growth may not need."}}, "rev-vdW-DF2, if every adsorbate crowds every other": {"50 to 150 °C": "no growth of ScSi, with solid ScI3 favoured", "175 to 650 °C": "no growth of ScSi"}, "rev-vdW-DF2, if a metal atom can join or leave the film with one halogen, as at a kink": {"50 to 450 °C": "no growth of ScSi", "475 to 650 °C": "self-limited growth"}}, "one_simulated_cycle": {"about": "Only the largest amounts are given.", "doses": [{"dose": "ScCl3", "gases_given_off_less_taken_up": {"SiCl2(g)": 0.3, "[ScCl3]2(g)": -0.14, "ScCl3(g)": -0.11}, "left_after_its_purge": {"Si*": 17, "ScCl3*": 2.0, "Cl*": 0.86}, "change_in_solids": {"ScSi(s)": 0.046}}, {"dose": "SiH2I2", "gases_given_off_less_taken_up": {"SiH2I2(g)": -1900, "H2(g)": 1900, "SiI2(g)": 1900, "I(g)": 0.61, "SiHI3(g)": 0.32, "I2(g)": 0.036}, "left_after_its_purge": {"Si*": 17, "ScCl3*": 1.7, "Cl*": 1.3}, "change_in_solids": {"ScSi(s)": 0.16}}]}, "simulated_window_up_to_400_°C": {"rev-vdW-DF2": "none", "r²SCAN+rVV10": "none", "optB88-vdW": "none", "RPBE": "none", "agreement": "No functional has one.", "rev-vdW-DF2, if every adsorbate crowds every other": "none", "rev-vdW-DF2, if the steps whose tops weren't found have no barrier": "none", "rev-vdW-DF2, if a metal atom can join or leave the film with one halogen, as at a kink": "none"}}